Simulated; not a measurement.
{"formula": "RhPtB", "space_group": "Fdd2", "property": "relaxed structure and formation energy", "method": {"name": "r²SCAN", "program": "our DFT code", "known_error": "On alloys and other crystals with few anions or none in our tests, it missed measured formation enthalpies by 0.05 eV per atom and volumes by 1.5% on average. Its competing phases and elements may have used any of our builds. Put on one zero, their energies agreed within 0.13 meV per atom in nine of ten, but about one magnetic run in fifty ended in another state."}, "notes": ["A learned potential took the relaxation's first steps, and DFT finished it. No distortion of lower symmetry was looked for, except any that an order of spins or orbitals brings, so the crystal may be unstable against one.", "The values with spin–orbit coupling rest on a further run, with no atom moved. All the others leave it out. In our tests on six compounds, our DFT code and VASP differed by 0.01 eV per atom on average in the coupling's effect on the formation energy.", "The hull is built from a list of measured and predicted phases of these elements, in the same method. Most of those were relaxed by a learned potential and then loosely by DFT, which in a few left the potential's cell as it was.", "In our tests the cohesive energies of 22 transition metals missed by 0.4 eV per atom on average, and a compound carries its elements' errors in proportion.", "The states at the Fermi level are averaged over about 0.1 eV.", "The formation energy is relative to fcc Rh, fcc Pt and α-rhombohedral B."], "structure": {"cell": {"a": 8.627, "b": 10.24, "c": 6.65}, "sites": [["Rh", "16b", 0.0242, 0.1284, 0], ["Pt", "16b", 0.0706, 0.1206, 0.5664], ["B", "16b", 0.0488, 0.2286, 0.2756]], "relaxed_in": "r²SCAN", "before_relaxation": {"source": "a calculated one, made by putting other elements into a structure from the Materials Project or the Crystallography Open Database and relaxing it with the learned potential PET-OMat", "space_group": "Fdd2", "cell": {"a": 8.629, "b": 10.354, "c": 6.707}, "sites": [["Rh", "16b", 0.0201, 0.1294, 0], ["Pt", "16b", 0.0705, 0.1201, 0.5695], ["B", "16b", 0.0483, 0.2299, 0.2757]]}}, "values": {"formation_energy_eV_per_atom": -0.344, "energy_above_hull_meV_per_atom": 31, "cohesive_energy_eV_per_atom": 6.11, "band_gap_eV": 0.0, "states_at_fermi_level_per_eV_per_atom": 0.47, "unenhanced_sommerfeld_coefficient_mJ_per_K2_per_mol_of_atoms": 1.1, "density_g_per_cm3": 13.97, "volume_Å3_per_atom": 12.24, "magnetic_order": "none", "formation_energy_with_spin_orbit_eV_per_atom": -0.327, "band_gap_with_spin_orbit_eV": 0.0, "states_at_fermi_level_with_spin_orbit_per_eV_per_atom": 0.48, "dimensions_of_bonding": 3, "is_polar": true, "nearest_neighbours_Å": {"Rh–B": 2.11, "Pt–B": 2.23}, "neighbours": {"Rh": "4 B at 2.11 to 2.24 Å, 3 Rh (1 at 2.66 and 2 at 2.72 Å) and 5 Pt at 2.73 to 3.07 Å", "Pt": "3 B (1 at 2.23, 1 at 2.24 and 1 at 2.32 Å), 3 Pt (2 at 2.72 and 1 at 2.75 Å) and 5 Rh at 2.73 to 3.07 Å", "B": "4 Rh at 2.11 to 2.24 Å and 3 Pt (1 at 2.23, 1 at 2.24 and 1 at 2.32 Å)"}, "lowest_mixture_of_other_formulas": [{"formula": "Rh3Pt5B4", "space_group": "Pm", "share_of_atoms": 0.8, "formation_energy_eV_per_atom": -0.354, "structure_is_from": "our own calculations"}, {"formula": "Rh2B", "space_group": "P2_1/m", "share_of_atoms": 0.2, "formation_energy_eV_per_atom": -0.316, "structure_is_from": "our own calculations"}], "energy_above_that_mixture_meV_per_atom": 3}, "notes_on_the_results": {"notes": ["The crystal lies 31 meV per atom above another structure of this formula, one from our own calculations in space group Pnma. That structure has a formation energy of −0.374 eV per atom and 12.2 Å³ per atom, and is listed with 12 atoms in its primitive cell. On its own mesh of k-points, that structure's gap is zero in r²SCAN.", "No lower state came from starting with parallel or opposed spins."]}, "run_times": {"relaxation_and_ground_state": ["Our DFT code, r²SCAN single point, 7 runs (12 atoms): from 16 s (256 k-points, light settings) to 34 s (576 k-points) on 4 vCPUs (AMD EPYC), summing to 2.7 min.", "Our DFT code, r²SCAN single point, 5 runs (spin-polarised, light settings): from 10 s (12 atoms, 245 k-points) to 30 s (24 atoms, 128 k-points) on 16 vCPUs (AMD EPYC), summing to 92 s.", "Our DFT code, r²SCAN relaxation, 2 runs (12 atoms): 16 s (576 k-points, 4 steps) and 17 s (288 k-points, 7 steps) on 16 vCPUs (AMD EPYC).", "Our DFT code, r²SCAN single point with band energies (12 atoms, 7×7×7 k-mesh, bands at 254 k-points): 17 s on 16 vCPUs (AMD EPYC).", "Our DFT code, r²SCAN single point with density of states (12 atoms, 189 k-points, 1,512-point k-mesh for the density of states): 16 s on 16 vCPUs (AMD EPYC).", "Our DFT code, r²SCAN+SOC single point with density of states (12 atoms, 189 k-points, 1,512-point k-mesh for the density of states): 48 s on 16 vCPUs (AMD EPYC).", "Together these used 66 vCPU-minutes."]}}